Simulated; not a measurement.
{"property": "how strain changes a hop's barrier", "host": "bixbyite In2O3", "formula": "In2O3", "defect": "an interstitial Ga", "symbol": "Ga_i", "method": "Plane-wave PAW DFT, in a supercell of 160 sites with one k-point away from Γ, Gaussian smearing of 0.01 eV and no symmetry, at 0 K and without vibrations, dispersion or spin–orbit coupling. The starts are the lowest form and the highest saddle of the lowest path for long-range travel that a search with elastic bands had found in r²SCAN, without strain and with an older build. r²SCAN relaxed the atoms to 0.005 eV/Å without strain, and to 0.01 at each strain of the series. The saddle, to twice those forces, came from a minimum-mode search that tested its curvature and order once but not its ends, and was mostly followed by relaxations across that mode and our own Newton steps along it. HSE06 and PBEsol each moved the atoms again, without strain. Each method has its own lattice and elastic constants, and its cutoff's middle is 570 eV in r²SCAN, 510 eV in HSE06 and 510 eV in PBEsol. Each relaxed cell was searched for lower electronic states. A strained one starts from the unstrained structure and magnetic order, so another form may come lower under strain. Dipoles come from the stress less the perfect supercell's, averaged over the defect's own symmetry. Charged formation energies have Kumagai and Oba's correction, with r²SCAN's static permittivity and its slope in the strain. Their dipoles take the band edge's own slope, in place of the program's estimated offset. A barrier is a plain difference of energies.", "known_error": "This kind missed its check against measurements. The main methods missed five measured migration volumes, all small, by 93% of their mean size on average. Only one was in a host with a gap, germanium, where r²SCAN has the right sign but over twice the size. No saddle's anisotropy was checked. A migration volume can depend on the supercell's size, mostly in oxides and Ge. In r²SCAN a larger supercell changed 13 of 77 migration volumes by over 10% and 0.5 Å³, with a median of 19% among those. Ten of them were among the 32 in oxides, and two among the five in Ge.", "definitions": "Strain and stress are positive in tension. The conventional cell's a lies along x and its b in the plane of x and y, and tensors are listed as xx, yy, zz, yz, xz and xy. The elastic dipole is minus the formation energy's slope in the strain, with the atoms' chemical potentials fixed. The relaxation volume is that energy's slope in the pressure, where 1 Å³ is 6.24 meV/GPa. It's the crystal's change of volume at a fixed number of sites. An atom's listed neighbours are only its nearest, and may leave out bonds that are over about a tenth longer. A charged defect's values depend on where its electrons go, and have the Fermi level tied to the valence band's top unless they name the conduction band. Where a strain splits either edge, dipoles and slopes take its mean. The barrier is the saddle's energy over the lowest form's, which needn't lie beside it, and leaves out the defect's formation. The migration dipole is the saddle's less the mean over the lowest form's orientations, and a positive migration volume means that pressure raises the barrier. Under biaxial strain the crystal is a film on the named plane with a free face, and under uniaxial stress a bar along the named direction with free sides, both by linear elasticity. Slopes are for the printed orientation under each equivalent plane or direction. The series takes at each sign the one that lowers the energy most, as if the defect could turn, and does so for the form and the saddle separately, so it gives the easiest copy of this hop, which needn't be enough for long-range travel. The barrier's slopes hold only while a strain splits the lowest form's orientations by less than kT.", "notes": ["Another form lay within 0.15 eV of the lowest, and could fall below it under strain.", "This charge needn't be the stable one at a given Fermi level.", "At a biaxial strain of -2% in r²SCAN, the saddle may have changed its form, as an atom moved 0.55 Å.", "At a biaxial strain of -1% in r²SCAN, the saddle may have changed its form, as an atom moved 0.53 Å and its energy is 34 meV lower than the stresses account for.", "At a biaxial strain of +2% in r²SCAN, the saddle may have changed its form, as an atom moved 0.52 Å and its energy is 88 meV lower than the stresses account for."], "host_crystal": {"space_group": "Ia-3", "a_b_c_Å": {"r²SCAN": [10.157, 10.157, 10.157], "HSE06": [10.139, 10.139, 10.139], "PBEsol": [10.161, 10.161, 10.161]}, "volume_per_atom_Å3": {"r²SCAN": 13.1, "HSE06": 13.03, "PBEsol": 13.11}, "bulk_modulus_GPa": {"r²SCAN": 169, "HSE06": 171, "PBEsol": 159}, "elastic_constants_in_r²SCAN_GPa": {"C11": 254, "C12": 127, "C44": 65}, "band_gap_eV": {"r²SCAN": 1.67, "HSE06": 2.64, "PBEsol": 1.04}, "gap_under_pressure_meV_per_GPa": {"r²SCAN": 33.7, "HSE06": 37.1, "PBEsol": 33.1}}, "lowest_form": {"charge": 3, "net_spin_μB": 0, "structure_in_r²SCAN": {"point_group_within_0.1_Å": "2", "in_words": "One Ga lies between the sites, with 4 O at 1.80 to 1.86 Å. The host's other largest moves are O by 0.41 Å and O by 0.41 Å.", "nearest_atoms_Å": ["Ga 0.00 0.00 0.00", "O -0.95 -1.09 1.08", "O 0.95 -1.09 -1.08", "O 1.18 1.00 1.04", "O -1.18 1.00 -1.04"]}, "Bader_charges_and_volumes_in_r²SCAN": "Ga +1.85 e and 7.4 Å³; the perfect host's In +1.96 e and 12.3 Å³; the perfect host's O -1.30 e and 13.6 Å³", "elastic_dipole_eV": {"r²SCAN": [24.4, 23.1, 22.5, 0.0, -3.1, 0.0], "HSE06": [24.6, 23.2, 22.6, 0.0, -2.9, 0.0], "PBEsol": [23.3, 22.3, 21.8, 0.0, -2.9, 0.0]}, "relaxation_volume_Å3": {"r²SCAN": 22.1, "HSE06": 22.0, "PBEsol": 22.6}, "relaxation_volume_with_the_Fermi_level_at_the_conduction_band_Å3": {"r²SCAN": 38.3, "HSE06": 39.8, "PBEsol": 38.5}}, "saddle": {"charge": 3, "net_spin_μB": 0, "structure_in_r²SCAN": {"point_group_within_0.1_Å": "1", "in_words": "One Ga lies between the sites, with 3 O at 1.76 to 1.81 Å. The host's other largest moves are In by 0.73 Å, In by 0.34 Å and In by 0.34 Å.", "nearest_atoms_Å": ["Ga 0.00 0.00 0.00", "O 0.86 0.33 -1.50", "O -1.45 0.49 0.91", "O 0.74 -1.57 0.50", "In -0.92 2.44 -0.73", "In -0.73 -1.13 2.38", "In 2.61 -0.74 -0.52"]}, "Bader_charges_and_volumes_in_r²SCAN": "Ga +1.76 e and 9.0 Å³", "elastic_dipole_eV": {"r²SCAN": [22.0, 16.0, 20.7, -5.6, -3.4, -3.3], "HSE06": [21.9, 15.6, 20.4, -6.0, -3.5, -3.6], "PBEsol": [21.2, 15.3, 19.7, -5.4, -3.1, -3.1]}, "relaxation_volume_Å3": {"r²SCAN": 18.5, "HSE06": 18.1, "PBEsol": 18.9}, "relaxation_volume_with_the_Fermi_level_at_the_conduction_band_Å3": {"r²SCAN": 34.7, "HSE06": 35.9, "PBEsol": 34.8}}, "hop": {"largest_moves_between_its_ends": "Ga by (-0.9, -1.3, -1.2) Å", "barrier_eV": {"r²SCAN": 1.04, "HSE06": 1.15, "PBEsol": 0.94}, "migration_dipole_eV": {"r²SCAN": [-1.4, -7.4, -2.6, -5.6, -3.4, -3.3], "HSE06": [-1.5, -7.8, -3.0, -6.0, -3.5, -3.6], "PBEsol": [-1.2, -7.1, -2.8, -5.4, -3.1, -3.1]}, "migration_volume_Å3": {"r²SCAN": -3.6, "HSE06": -3.9, "PBEsol": -3.7}, "slopes_of_the_barrier": {"meV_per_%_of_biaxial_strain": {"(0 0 1)": {"r²SCAN": 61, "HSE06": 64, "PBEsol": 56}, "(0 1 0)": {"r²SCAN": -34, "HSE06": -31, "PBEsol": -31}, "(1 0 0)": {"r²SCAN": 87, "HSE06": 94, "PBEsol": 87}}, "meV_per_%_of_strain_under_uniaxial_stress": {"[1 1 0]": {"r²SCAN": 65, "HSE06": 69, "PBEsol": 60}, "[1 -1 0]": {"r²SCAN": -23, "HSE06": -25, "PBEsol": -22}, "[1 0 -1]": {"r²SCAN": -56, "HSE06": -57, "PBEsol": -51}, "[1 0 1]": {"r²SCAN": 33, "HSE06": 36, "PBEsol": 31}, "[0 1 -1]": {"r²SCAN": -44, "HSE06": -48, "PBEsol": -42}, "[0 1 1]": {"r²SCAN": 103, "HSE06": 111, "PBEsol": 100}}}, "classical_rates_with_an_assumed_prefactor_of_1e13_per_s": {"at_400_°C": {"log10_of_hops_per_s": {"r²SCAN": 5.2, "HSE06": 4.4, "PBEsol": 5.9}, "factor_at_1_GPa_of_pressure": {"r²SCAN": 1.5, "HSE06": 1.5, "PBEsol": 1.5}, "range_of_the_methods_in_decades": 1.5}}}, "agreement_of_the_methods": "Each of the defect's volumes and slopes has 3 methods. Of the 14 that aren't close to zero, they agree on every sign, and their range is a median 9% of the largest size.", "series_in_r²SCAN": {"hydrostatic_pressure": {"volume_change_%": [-1.5, 0.0, 1.5], "pressure_GPa": [2.63, 0.0, -2.44], "lowest_form": {"mean_distance_from_Ga_to_its_4_nearest_O_Å": [1.833, 1.833, 1.834]}, "saddle": {"mean_distance_from_Ga_to_its_3_nearest_O_Å": [1.784, 1.784, 1.785]}, "barrier_eV": [0.979, 1.036, 1.094]}, "biaxial_strain_on_(0 0 1)_unless_another_is_named": {"strain_%": [-2.0, -1.0, 0.0, 1.0, 2.0], "stress_GPa": [-5.35, -2.6, 0.0, 2.47, 4.81], "volume_change_per_unit_strain": 1.0, "lowest_form": {"plane": ["(1 0 0)", "(1 0 0)", null, "(0 0 1)", "(0 0 1)"], "mean_distance_from_Ga_to_its_4_nearest_O_Å": [1.83, 1.832, 1.833, 1.833, 1.833]}, "saddle": {"plane": ["(1 0 0)", "(1 0 0)", null, "(0 1 0)", "(0 1 0)"], "mean_distance_from_Ga_to_its_3_nearest_O_Å": [1.85, 1.849, 1.784, 1.79, 1.866]}, "barrier_eV": [0.771, 0.904, 1.036, 1.013, 0.872]}, "uniaxial_stress_along_[1 1 0]_unless_another_is_named": {"strain_%": [-1.0, 0.0, 1.0], "stress_GPa": [-1.76, 0.0, 1.7], "volume_change_per_unit_strain": 0.34, "lowest_form": {"direction": ["[1 0 1]", null, "[1 0 -1]"], "mean_distance_from_Ga_to_its_4_nearest_O_Å": [1.834, 1.833, 1.833]}, "saddle": {"direction": ["[0 1 1]", null, "[1 0 -1]"], "mean_distance_from_Ga_to_its_3_nearest_O_Å": [1.788, 1.784, 1.787]}, "barrier_eV": [0.97, 1.036, 1.019]}}, "run_times": ["r²SCAN relaxation and search for lower states of the perfect supercell, in the DFT code (160 atoms): 91 s on 16 vCPUs (AMD EPYC).", "r²SCAN relaxation and search for lower states, in the DFT code (161 atoms): 144 s on 16 vCPUs (Intel Xeon).", "r²SCAN relaxations and searches for lower states under strain of the perfect supercell, in the DFT code, 7 runs (160 atoms): 135 to 301 s each on 16 vCPUs (AMD EPYC).", "r²SCAN relaxations and searches for lower states under strain, in the DFT code (161 atoms): 780 s on 16 vCPUs (Intel Xeon).", "r²SCAN saddle search and search for lower states, in the DFT code (161 atoms): 474 s on 16 vCPUs (Intel Xeon).", "r²SCAN saddle searches and searches for lower states under strain, in the DFT code (161 atoms): 1,700 s on 16 vCPUs (AMD EPYC).", "HSE06 relaxation and search for lower states of the perfect supercell, in the DFT code (160 atoms): 33 s on one H200.", "HSE06 relaxation and search for lower states, in the DFT code (161 atoms): 29 s on one H200.", "HSE06 saddle search and search for lower states, in the DFT code (161 atoms): 40 s on one H200.", "PBEsol relaxation and search for lower states of the perfect supercell, in the DFT code (160 atoms): 94 s on 8 vCPUs (AMD EPYC).", "PBEsol relaxation and search for lower states, in the DFT code (161 atoms): 129 s on 8 vCPUs (Intel Xeon).", "PBEsol saddle search and search for lower states, in the DFT code (161 atoms): 266 s on 8 vCPUs (Intel Xeon)."]}